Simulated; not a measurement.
{"molecule": "GeMe3(CF3)", "what": "How trimethyl(trifluoromethyl)germane ionises, takes up an electron and breaks into ions, in the gas", "formula": "C4H9F3Ge", "ligands": {"Me": "methyl", "CF3": "trifluoromethyl"}, "about": "Each species is calculated as one molecule in vacuum, in its lowest form found. Molecules are chosen to fill series, and some have never been made.", "series": ["The ions of MMe3(CF3), in the gas", "The ions of GeMe3X, in the gas", "The ions of GeMeₙ(CF3), in the gas", "Ions by the loss of Me from MMe3(CF3), in the gas", "Ions by the loss of Me from GeMe3X, in the gas", "Ions by the loss of Me from GeMeₙ(CF3), in the gas", "Ions by the loss of CF3 from MMe3(CF3), in the gas", "Ions by the loss of X from GeMe3X, in the gas", "Ions by the loss of CF3 from GeMeₙ(CF3), in the gas"], "method": {"program": "PySCF 2.15.1, with density fitting. Our own code converges most of its orbitals, by direct minimisation, moves the atoms, and does some of its sums in a faster order.", "structures": "Relaxed in ωB97X-D3(BJ) and def2-TZVP (def2-SVP on C and H past 12 atoms), with core potentials beyond Kr, and with diffuse s and p functions for an anion. Differences of its forces gave the harmonic vibrations. Hirshfeld's charges and spins rest on spherical, spin-restricted Hartree–Fock atoms in their ground configurations, with fractional fillings.", "search": "A neutral's shapes, conformers and spins were searched with the learned potential OrbMol-v2, and then with DFT. Each ion was relaxed in its likely spins, first in def2-SVP, from the neutral's structure, from forms that the potential proposed and, with up to 8 atoms, from stretched and bent ones. It's the lowest form that any start reached, even if its bonds changed. Other isomers weren't searched for, and may lie lower.", "energies": "Differences of single points on those structures, with all electrons and scalar relativity (X2C), in x2c-TZVPPall with diffuse s, p and d functions (on H, x2c-TZVPall with a diffuse s). Each electronic state is the lowest found in ωB97X-D3(BJ), and the other methods start from it. Open shells are unrestricted, and so is a singlet where that was found to lower it. The main method is ωB97M-V, whose VV10 term is added after convergence, and B2GP-PLYP is a double hybrid. Each species has the spin that is lowest in ωB97M-V, unless all three other functionals put another lower. PBE0, and r²SCAN more so, tend to spread a hole or an extra electron too widely, which makes such ions too stable. An anion counts only if it holds its electron, in ωB97M-V and at its own structure, since the energy of one that doesn't depends on the basis.", "shared_terms": "Every method's value includes the same spin–orbit shift, from two-component X2C with Boettger's screening, in a split-valence basis, with 30% exact and 70% non-collinear Slater exchange, whose spin part is scaled where a transition metal's spin would otherwise change. In tests that scaling itself lowered a state by up to 0.14 eV (2% of an ionisation energy), and which states had it isn't recorded. The shift can also miss much of a degenerate level's lowering, which matters most in small radicals of heavy metals. Adiabatic values and thresholds are for 0 K, with the same unscaled zero-point energies. Vertical ones have none. An affinity is positive where the anion lies below the neutral.", "neutrals_whose_search_was_refined_in_PBE0-D3(BJ)_in_dft": ["GeMe3(CF3)", "GeMe2(CF3)", "CH3", "GeMe3", "CF3"]}, "checks_against_measurements": ["On 58 measured vertical ionisation energies of main-group molecules (all closed-shell, and mostly halides, hydrides and organics), ωB97M-V is off by a mean of 0.14 eV (1.3%), which passes the limit of 3% that was set beforehand, as do its trends. It had no case like this one, so this counts as unchecked.", "On 34 measured adiabatic ionisation energies of main-group molecules (mostly small hydrides, halides and alkyls, and none of Ga, In, Sn or Zn), ωB97M-V is off by a mean of 0.16 eV (1.6%), which passes the limit of 3% that was set beforehand, as do its trends. It had no case like this one, so this counts as unchecked.", "On 16 measured thresholds of dissociative ionisation (of halomethanes, three hydrides and three carbonyls), ωB97M-V is off by a mean of 0.25 eV (2.1%), which passes the limit of 3% that was set beforehand, as do its trends. It had no case like this one, so this counts as unchecked.", "Vertical affinities and the other thresholds have no check of their own."], "check_of_the_search": "120 of these molecules, of up to 25 atoms, were drawn at random and calculated again from other starts, with twice the search. Of 63 main-group ones, 59 kept their ionisation energies and adiabatic affinity within 0.05 eV (about 0.5% of an ionisation energy), and in 1 a value changed by over 0.2 eV or only one search found the ion. Of 57 with a transition metal, 54 kept their ionisation energies and adiabatic affinity within 0.05 eV (about 0.5% of an ionisation energy), and in none a value changed by over 0.2 eV or only one search found the ion.", "check_in_a_second_code": "Psi4 1.11 repeated ωB97M-V's single points for 56 small molecules drawn at random, from its own first guess and with no search for the electronic state. Of 99 adiabatic ionisation energies and affinities, 88 agree within 0.02 eV (about 0.2% of an ionisation energy, or 1% of an affinity), and 9 differ by over 0.1 eV. In 8 of those Psi4's total energies are the higher, as they would be if it stopped in a higher state. The median difference is 0.3 meV. ", "doubts": ["Some of these results are doubtful; see the notes after them."], "ionisation": {"vertical_ionisation_energy": {"eV": {"ωB97M-V": 10.78, "PBE0-D3(BJ)": 10.5, "r²SCAN-D4": 10.19, "B2GP-PLYP-D3(BJ)": 10.8}, "agreement": "They agree on its sign, and span 0.61 eV (6% of ωB97M-V's).", "of_which_eV": {"spin–orbit": -0.03}}, "adiabatic_ionisation_energy": {"eV": {"ωB97M-V": 9.45, "PBE0-D3(BJ)": 9.23, "r²SCAN-D4": 9.16, "B2GP-PLYP-D3(BJ)": 9.45}, "agreement": "They agree on its sign, and span 0.29 eV (3% of ωB97M-V's).", "of_which_eV": {"zero-point": -0.02, "spin–orbit": 0.0}}, "the_ion's_relaxation_from_the_neutral's_structure_in_ωB97M-V_eV": -1.33, "the_orbital_that_is_emptied_in_ωB97M-V": {"percent_on": {"C 2p": 33, "F 2p": 31, "Ge 4p": 18, "C 2s": 10, "H 1s": 6}, "rms_radius_Å": 1.9, "without_that_electron_it_is_a": "doublet"}}, "attachment": {"notes": ["At the neutral's structure, GeMe3(CF3)⁻ isn't bound in these calculations, so no vertical affinity is given.", "No form of GeMe3(CF3)⁻ was found that holds its electron and lies less than 1 eV above GeMe3(CF3), in ωB97X-D3(BJ) and without zero-point energy.", "With its dipole of 3.2 D in ωB97M-V, the neutral may hold an electron very weakly at its own structure, farther out than these bases reach."]}, "breaking": {"a_threshold_is": "The least energy that an electron has to bring, for two parts at rest in their lowest forms. An ion can appear later than that, since no barrier or rate of breaking is calculated, and attachment happens only at the molecule's resonances, which aren't calculated either. A negative threshold means that the step gives out energy. To break a bond into neutrals or an ion pair, an electron usually has to excite the molecule first, which can take several eV more than the energy given. Only the breaks that are listed were calculated, and another, such as one within a ligand or the loss of H2 or HX, may need less.", "breaks": [{"parts": [{"species": "GeMe2(CF3)", "name": "dimethyl(trifluoromethyl)germanium", "spins": {"GeMe2(CF3)": "doublet", "GeMe2(CF3)⁺": "singlet", "GeMe2(CF3)⁻": "singlet"}, "in_ωB97M-V_eV": {"adiabatic ionisation energy": 7.21, "adiabatic electron affinity": 2.08}}, {"species": "CH3", "name": "methyl radical", "spins": {"CH3": "doublet", "CH3⁺": "singlet", "CH3⁻": "singlet"}, "in_ωB97M-V_eV": {"adiabatic ionisation energy": 9.74, "adiabatic electron affinity": 0.05}}], "thresholds": [{"bond dissociation energy at 0 K": "GeMe3(CF3) → GeMe2(CF3) + CH3", "eV": {"ωB97M-V": 3.49, "PBE0-D3(BJ)": 3.39, "r²SCAN-D4": 3.21, "B2GP-PLYP-D3(BJ)": 3.45}, "agreement": "They agree on its sign, and span 0.28 eV (8% of ωB97M-V's).", "of_which_eV": {"zero-point": -0.21, "spin–orbit": 0.0}}, {"dissociative ionisation": "e⁻ + GeMe3(CF3) → GeMe2(CF3)⁺ + CH3 + 2 e⁻", "eV": {"ωB97M-V": 10.7, "PBE0-D3(BJ)": 10.59, "r²SCAN-D4": 10.5, "B2GP-PLYP-D3(BJ)": 10.68}, "agreement": "They agree on its sign, and span 0.20 eV (2% of ωB97M-V's).", "of_which_eV": {"zero-point": -0.21, "spin–orbit": 0.0}, "dissociation_energy_of_GeMe3(CF3)⁺_into_these_in_ωB97M-V_eV": 1.25}, {"dissociative ionisation": "e⁻ + GeMe3(CF3) → GeMe2(CF3) + CH3⁺ + 2 e⁻", "eV": {"ωB97M-V": 13.22, "PBE0-D3(BJ)": 13.38, "r²SCAN-D4": 13.36, "B2GP-PLYP-D3(BJ)": 13.23}, "agreement": "They agree on its sign, and span 0.16 eV (1% of ωB97M-V's).", "of_which_eV": {"zero-point": -0.17, "spin–orbit": 0.0}, "dissociation_energy_of_GeMe3(CF3)⁺_into_these_in_ωB97M-V_eV": 3.77}, {"dissociative attachment": "e⁻ + GeMe3(CF3) → GeMe2(CF3)⁻ + CH3", "eV": {"ωB97M-V": 1.4, "PBE0-D3(BJ)": 1.47, "r²SCAN-D4": 1.26, "B2GP-PLYP-D3(BJ)": 1.44}, "agreement": "They agree on its sign, and span 0.21 eV (15% of ωB97M-V's).", "of_which_eV": {"zero-point": -0.27, "spin–orbit": 0.0}}, {"dissociative attachment": "e⁻ + GeMe3(CF3) → GeMe2(CF3) + CH3⁻", "eV": {"ωB97M-V": 3.43, "PBE0-D3(BJ)": 3.46, "r²SCAN-D4": 3.34, "B2GP-PLYP-D3(BJ)": 3.5}, "agreement": "They agree on its sign, and span 0.16 eV (5% of ωB97M-V's).", "of_which_eV": {"zero-point": -0.24, "spin–orbit": 0.0}}, {"ion pair": "e⁻ + GeMe3(CF3) → GeMe2(CF3)⁺ + CH3⁻ + e⁻", "eV": {"ωB97M-V": 10.64, "PBE0-D3(BJ)": 10.66, "r²SCAN-D4": 10.63, "B2GP-PLYP-D3(BJ)": 10.73}, "agreement": "They agree on its sign, and span 0.10 eV (1% of ωB97M-V's).", "of_which_eV": {"zero-point": -0.24, "spin–orbit": 0.0}}]}, {"parts": [{"species": "GeMe3", "name": "trimethylgermanium", "spins": {"GeMe3": "doublet", "GeMe3⁺": "singlet", "GeMe3⁻": "singlet"}, "in_ωB97M-V_eV": {"adiabatic ionisation energy": 6.23, "adiabatic electron affinity": 1.22}}, {"species": "CF3", "name": "trifluoromethyl radical", "spins": {"CF3": "doublet", "CF3⁺": "singlet", "CF3⁻": "singlet"}, "in_ωB97M-V_eV": {"adiabatic ionisation energy": 8.91, "adiabatic electron affinity": 1.84}}], "thresholds": [{"bond dissociation energy at 0 K": "GeMe3(CF3) → GeMe3 + CF3", "eV": {"ωB97M-V": 3.61, "PBE0-D3(BJ)": 3.37, "r²SCAN-D4": 3.29, "B2GP-PLYP-D3(BJ)": 3.52}, "agreement": "They agree on its sign, and span 0.32 eV (9% of ωB97M-V's).", "of_which_eV": {"zero-point": -0.09, "spin–orbit": 0.0}}, {"dissociative ionisation": "e⁻ + GeMe3(CF3) → GeMe3⁺ + CF3 + 2 e⁻", "eV": {"ωB97M-V": 9.84, "PBE0-D3(BJ)": 9.63, "r²SCAN-D4": 9.66, "B2GP-PLYP-D3(BJ)": 9.77}, "agreement": "They agree on its sign, and span 0.21 eV (2% of ωB97M-V's).", "of_which_eV": {"zero-point": -0.09, "spin–orbit": 0.0}, "dissociation_energy_of_GeMe3(CF3)⁺_into_these_in_ωB97M-V_eV": 0.4}, {"dissociative ionisation": "e⁻ + GeMe3(CF3) → GeMe3 + CF3⁺ + 2 e⁻", "eV": {"ωB97M-V": 12.52, "PBE0-D3(BJ)": 12.45, "r²SCAN-D4": 12.41, "B2GP-PLYP-D3(BJ)": 12.59}, "agreement": "They agree on its sign, and span 0.18 eV (1% of ωB97M-V's).", "of_which_eV": {"zero-point": -0.02, "spin–orbit": 0.0}, "dissociation_energy_of_GeMe3(CF3)⁺_into_these_in_ωB97M-V_eV": 3.07}, {"dissociative attachment": "e⁻ + GeMe3(CF3) → GeMe3⁻ + CF3", "eV": {"ωB97M-V": 2.39, "PBE0-D3(BJ)": 2.27, "r²SCAN-D4": 2.16, "B2GP-PLYP-D3(BJ)": 2.36}, "agreement": "They agree on its sign, and span 0.23 eV (10% of ωB97M-V's).", "of_which_eV": {"zero-point": -0.16, "spin–orbit": 0.0}}, {"dissociative attachment": "e⁻ + GeMe3(CF3) → GeMe3 + CF3⁻", "eV": {"ωB97M-V": 1.77, "PBE0-D3(BJ)": 1.87, "r²SCAN-D4": 1.79, "B2GP-PLYP-D3(BJ)": 1.86}, "agreement": "They agree on its sign, and span 0.10 eV (6% of ωB97M-V's).", "of_which_eV": {"zero-point": -0.16, "spin–orbit": 0.0}}, {"ion pair": "e⁻ + GeMe3(CF3) → GeMe3⁺ + CF3⁻ + e⁻", "eV": {"ωB97M-V": 8.01, "PBE0-D3(BJ)": 8.14, "r²SCAN-D4": 8.15, "B2GP-PLYP-D3(BJ)": 8.12}, "agreement": "They agree on its sign, and span 0.14 eV (2% of ωB97M-V's).", "of_which_eV": {"zero-point": -0.17, "spin–orbit": 0.0}}]}], "notes": ["In ωB97M-V the lowest dissociative ionisation here is e⁻ + GeMe3(CF3) → GeMe3⁺ + CF3 + 2 e⁻, at 9.84 eV. It's the lowest in the other methods too.", "In ωB97M-V the lowest dissociative attachment here is e⁻ + GeMe3(CF3) → GeMe2(CF3)⁻ + CH3, at 1.40 eV. It's the lowest in the other methods too."]}, "structures": [{"species": "GeMe3(CF3)", "spin": "singlet", "in_ωB97X-D3(BJ)": {"parts": [{"part": "Ge", "count": 1, "Hirshfeld_charge_e": 0.39}, {"part": "Me", "count": 3, "distances_Å": {"Ge–C": 1.942}, "Hirshfeld_charge_e": -0.07}, {"part": "CF3", "count": 1, "distances_Å": {"Ge–C": 2.009}, "Hirshfeld_charge_e": -0.2}], "angles_degrees": {"C–Ge–C": [106, 113]}, "zero_point_energy_eV": 3.392, "atoms_Å": "Ge 0.000 0.000 0.000; C -1.420 0.614 1.174; H -1.094 0.572 2.224; H -1.694 1.652 0.935; H -2.313 -0.018 1.060; C 1.560 1.157 0.041; H 1.276 2.193 -0.194; H 2.022 1.139 1.040; H 2.306 0.823 -0.694; C 0.446 -1.871 0.272; H 0.853 -2.024 1.283; H 1.200 -2.195 -0.460; H -0.448 -2.500 0.156; F 0.146 -0.323 -2.800; C -0.735 0.125 -1.865; F -1.049 1.401 -2.214; F -1.870 -0.607 -2.026"}}, {"species": "GeMe3(CF3)⁺", "spin": "doublet", "⟨S²⟩_in_ωB97M-V": 0.75, "starts_relaxed": {"by the learned potential": 20, "by DFT": 2}, "in_ωB97X-D3(BJ)": {"parts": [{"part": "Ge", "count": 1, "Hirshfeld_charge_e": 0.55, "Hirshfeld_spin": 0.14}, {"part": "Me", "count": 3, "distances_Å": {"Ge–C": 1.917}, "Hirshfeld_charge_e": 0.05, "Hirshfeld_spin": 0.03}, {"part": "CF3", "count": 1, "distances_Å": {"Ge–C": 2.542}, "Hirshfeld_charge_e": 0.28, "Hirshfeld_spin": 0.78}], "angles_degrees": {"C–Ge–C": [95, 119]}, "zero_point_energy_eV": 3.373, "atoms_Å": "Ge 0.000 0.000 0.000; C -0.828 -0.568 -1.632; H -1.003 -1.656 -1.553; H -0.172 -0.390 -2.496; H -1.799 -0.076 -1.780; C -1.093 0.342 1.537; H -2.055 0.791 1.252; H -1.297 -0.631 2.018; H -0.571 0.979 2.265; C 1.890 -0.228 0.224; H 2.427 -0.059 -0.720; H 2.061 -1.275 0.533; H 2.281 0.429 1.013; F 0.731 3.041 0.317; C 0.165 2.440 -0.694; F 0.895 2.432 -1.775; F -1.071 2.805 -0.898"}}], "notes_on_the_results": {"doubts": ["ωB97M-V probably spreads the hole over the fluorines too widely. For 112 smaller fluorides where r²SCAN is similarly low, its vertical ionisation energy was a median 0.31 eV (2%) below CCSD(T)'s, and mostly 0.1 to 0.5 eV."]}, "run_times": ["ωB97X-D3(BJ) relaxations of a neutral species, with its vibrations, and its single points in four functionals and with spin–orbit coupling, and its ions at that structure, its Hartree–Fock orbitals and its dipole in small fields, in PySCF, 2 runs (13 to 17 atoms): 702 to 972 s each on 8 vCPUs (AMD EPYC).", "search over the ions' shapes, conformers and spins, with the learned potential OrbMol-v2, 5 runs (4 to 17 atoms): 17 to 67 s each on 4 vCPUs (AMD EPYC).", "ωB97X-D3(BJ) relaxations of a cation, with its vibrations, and its single points in four functionals and with spin–orbit coupling, in PySCF, 2 runs (13 to 17 atoms): 516 to 1,475 s each on 8 vCPUs (AMD EPYC).", "ωB97X-D3(BJ) relaxations of an anion, in PySCF (17 atoms): 431 s on 8 vCPUs (AMD EPYC).", "ωB97X-D3(BJ) relaxations of an anion, with its vibrations, and its single points in four functionals and with spin–orbit coupling, in PySCF (13 atoms): 609 s on 8 vCPUs (Intel Xeon).", "ωB97X-D3(BJ) relaxations of a neutral species, with its vibrations, and its single points in four functionals and with spin–orbit coupling, and its ions at that structure, its Hartree–Fock orbitals and its dipole in small fields, in PySCF, 3 runs (4 to 13 atoms): 35 to 501 s each on 4 vCPUs (AMD EPYC).", "ωB97X-D3(BJ) relaxations of a cation, with its vibrations, and its single points in four functionals and with spin–orbit coupling, in PySCF, 3 runs (4 to 13 atoms): 17 to 263 s each on 4 vCPUs (AMD EPYC).", "ωB97X-D3(BJ) relaxations of an anion, with its vibrations, and its single points in four functionals and with spin–orbit coupling, in PySCF, 3 runs (4 to 13 atoms): 29 to 331 s each on 4 vCPUs (AMD EPYC)."]}